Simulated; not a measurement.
{"formula": "PrGdH2Br4", "space_group": "P-6m2", "property": "effective masses", "method": {"name": "r²SCAN+rVV10 without spin–orbit coupling or phonons, as the bare bands' conductivity masses, averaged over each edge's carriers at 300 K", "program": "Our DFT code and BoltzTraP2 26.3.1"}, "notes": ["A carrier's mass is the harmonic mean over directions.", "The distance to the next band is the least at one k-point, among the states within 0.1 eV of the edge.", "The masses are averaged over magnetic domains.", "Spin–orbit coupling on its heavy atoms can change the masses markedly.", "Real 4f levels, which are left out, can lie within the gap, and then take the place of a band edge.", "The moments are held in their order, which a real crystal may have lost at 300 K. Another order, even of nearly the same energy, can halve or double a heavy mass.", "Values are capped at 50 mₑ. A heavier mass is only rough, and the interpolation's noise can make it far too light.", "The magnetic cell is 4 times as large as the crystal's primitive cell. That folds the bands, so the next band can be the same one, brought from another wavevector.", "The remaining notes are on the crystal's structure and ground state.", "Pr is calculated as trivalent, with its 4f electrons held in the core, so their moment and levels are left out. Its PAW file is pslibrary's, regenerated with an added f projector that was set by agreement with VASP.", "The gap in r²SCAN+rVV10 is usually too narrow, but the 4f levels that are left out, above all Pr's and Tb's, can really lie inside a wide gap, and make the real one narrower still.", "r²SCAN+rVV10 can choose the wrong magnetic order, or give one to a crystal that really has none."], "caution": "Some of these results are doubtful; see the notes after them.", "structure": {"cell": {"a": 3.943, "c": 14.003}, "sites": [["Pr", "1a", 0, 0, 0], ["Gd", "1b", 0, 0, 0.5], ["H", "1c", "1/3", "2/3", 0], ["H", "1f", "2/3", "1/3", 0.5], ["Br", "2h", "1/3", "2/3", 0.3649], ["Br", "2i", "2/3", "1/3", 0.1418]], "relaxed_in": "r²SCAN+rVV10", "starting_structure": "a calculated one from the Open Quantum Materials Database"}, "values": {"electron_mass_mₑ": "over 50", "electron_masses_by_direction_mₑ": {"in the ab plane": "over 50", "along c": "over 50"}, "electron_density_of_states_mass_mₑ": 33, "effective_density_of_conduction_states_at_300_K_per_cm3": 4.8e+21, "distance_to_the_next_conduction_band_of_its_spin_eV": 0.0, "hole_mass_mₑ": 2.4, "hole_masses_by_direction_mₑ": {"in the ab plane": 2.3, "along c": 2.6}, "hole_density_of_states_mass_mₑ": 2.4, "effective_density_of_valence_states_at_300_K_per_cm3": 9.1e+19, "distance_to_the_next_valence_band_of_its_spin_eV": 0.27}, "ground_state": {"method": "r²SCAN+rVV10", "program": "our DFT code", "energy_above_hull_meV_per_atom": 6, "magnetic_order_without_the_4f_moments_of_Pr": "antiferromagnetic"}, "notes_on_the_results": {"notes": ["Electrons: 200 mₑ in the ab plane and over 29000 along c, with a harmonic mean of 300. Their density-of-states mass, with all bands and valleys, is 33.1 mₑ. Two bands of one spin meet at the edge, to within 5 meV.", "The conduction bottom is probably gadolinium's empty 4f level, as it chiefly was in 161 of the 162 similar crystals with such heavy electrons whose edges we analysed. The electrons' masses then depend strongly on where that level falls, and in one repeat a second code's was nearly three times as heavy.", "A check of the slopes at some points suggests that the interpolation makes the electrons about 9% too heavy."], "on_the_method": {"known_error": "We have no test on magnets or on bands as narrow as its electrons', whose masses depend strongly on the functional, and whose real carriers often hop as small polarons."}}, "run_times": {"this_property": ["Our DFT code, r²SCAN+rVV10 single point with band energies, 8 runs (32 atoms, 144 k-points, spin-polarised): from 53 s (bands at 21 k-points) to 6.4 min (bands at 160 k-points) on 16 vCPUs, summing to 26 min.", "BoltzTraP2, band interpolation and Boltzmann transport (32 atoms, 32 bands, 299 irreducible k-points): 5 s on 4 vCPUs (AMD EPYC).", "Together these used 7.0 vCPU-hours."]}}